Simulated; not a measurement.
{"series": "Wet etching of Sn(OH)₃–OSn(OH)₃, with 1 further water molecule", "what_changes": "the etchant", "about": "These values are gathered from the members' own records, and the series may have further members that aren't given here. A pair of members is compared in the methods that have both. The methods disagree on it if two put it in opposite orders, each by more than any stated margin, and it's otherwise too close to tell if one is within that margin. Signs are counted likewise. A percentage is null where the mean size is within the margin. Agreement between methods doesn't show that they're right.", "quantities": [{"quantity": "the free-energy barrier at 25 °C, in kJ/mol, as the largest rise from the separate reactants, their complex or an intermediate", "methods_and_checks": ["Each cluster is a free molecule, whose name gives the bond that breaks after a dash, or as atoms 1 and 2 of its SMILES, and one step's rate isn't a film's etch rate. The functionals' values are def2-TZVPD single points by PySCF 2.15.1, in SMD water unless another continuum is named, on B3LYP-D4's structures, which a learned potential proposed, and with B3LYP-D4's vibrations. Any CCSD(T) is Psi4 1.11's DLPNO, with MP2's correction to the basis limit and ωB97M-V's solvation. The separate reactants are the cluster alone, and the etchant with its waters, each at 1 mol/L but for water, which is pure. Every method's barrier is along the path whose top is the lowest found by ωB97M-V, though it may start from a minimum beside that path, and every method's highest free energy is on that same path, which needn't be the lowest by the other methods. These calculations missed their check against measurements. ωB97M-V's barriers are 13 kJ/mol (17%) off on average for molecules in water, and order 49 of 53 clearly different pairs rightly, but its differences are about as far off as the measured ones are large. Against films' etch rates it's 27 kJ/mol (30%) off for Si, Ge and their compounds, and 44 (54%) too low for metals' oxides. It orders only 24 of 35 clear pairs of films rightly, and wrongly makes nitride faster than silica in dilute HF, and Ge slower than Si in H₂O₂.", "A metal starts with at most four neighbours here, fewer than it has in many solids, and so may react far more easily than its film. Its levels include its uptake of water, which is taken to be fast, so they aren't like for like with a nonmetal's. It can take up only the case's own few waters, which it shares with any second metal, so it may still have too few.", {"for": ["OH⁻", "H₃O⁺ (hydrolysis)", "F⁻", "HF₂⁻"], "about": "The continuum alone hydrates a small ion too weakly, so with few waters the separate reactants lie too high, by tens of kJ/mol where there are none, and the levels above them are too low. The barrier can still be much higher, with so little water to carry a proton or hydrate the group that leaves."}, {"for": ["OH⁻", "H₃O⁺ (hydrolysis)"], "about": "Water's own path also runs in such a bath, so a barrier above water's doesn't mean that this etchant slows the step."}], "members": [{"member": "water", "note": "Hydrolysis.", "ωB97M-V": 31.9, "PBE0-D3(BJ)": 27.4, "r²SCAN-D4": 33.4, "LC-ωPBE-D3(BJ)": 32.2, "ωB97M-V in C-PCM": 43.4}, {"member": "OH⁻", "note": "Hydrolysis.", "ωB97M-V": 47.0, "PBE0-D3(BJ)": 39.0, "r²SCAN-D4": 44.0, "LC-ωPBE-D3(BJ)": 45.7, "ωB97M-V in C-PCM": 48.7}, {"member": "H₃O⁺ (hydrolysis)", "note": "Hydrolysis.", "ωB97M-V": 34.7, "PBE0-D3(BJ)": 32.2, "r²SCAN-D4": 39.5, "LC-ωPBE-D3(BJ)": 35.6, "ωB97M-V in C-PCM": 53.8}, {"member": "HF", "note": "Binding first.", "ωB97M-V": 54.2, "PBE0-D3(BJ)": 47.4, "r²SCAN-D4": 54.2, "LC-ωPBE-D3(BJ)": 54.4, "ωB97M-V in C-PCM": 64.7}, {"member": "F⁻", "note": "Binding first.", "ωB97M-V": 70.7, "PBE0-D3(BJ)": 61.3, "r²SCAN-D4": 65.2, "LC-ωPBE-D3(BJ)": 70.0, "ωB97M-V in C-PCM": 75.5}, {"member": "HF₂⁻", "note": "Binding first.", "ωB97M-V": 45.1, "PBE0-D3(BJ)": 43.1, "r²SCAN-D4": 46.1, "LC-ωPBE-D3(BJ)": 45.3, "ωB97M-V in C-PCM": 53.1}, {"member": "H₃PO₄", "note": "Binding first. Its record lists a doubt.", "ωB97M-V": 48.4, "PBE0-D3(BJ)": 38.1, "r²SCAN-D4": 48.7, "LC-ωPBE-D3(BJ)": 44.8, "ωB97M-V in C-PCM": 71.0}], "agreement": {"margin": 4.0, "all methods": {"on_each_member's_sign": {"agree": 7, "disagree": 0}, "on_each_pair's_order": {"agree": 14, "disagree": 3, "too_close_to_tell": 4}}, "PBE0-D3(BJ) against ωB97M-V": {"on_each_member's_sign": {"agree": 7, "disagree": 0}, "on_each_pair's_order": {"agree": 17, "disagree": 0, "too_close_to_tell": 4}, "mean_difference": -6.21, "mean_absolute_difference_as_percent_of_the_mean_size": 13.1, "mean_absolute_difference_in_changes_between_members_as_percent_of_their_mean_size": 26.6}, "r²SCAN-D4 against ωB97M-V": {"on_each_member's_sign": {"agree": 7, "disagree": 0}, "on_each_pair's_order": {"agree": 17, "disagree": 0, "too_close_to_tell": 4}, "mean_difference": -0.129, "mean_absolute_difference_as_percent_of_the_mean_size": 4.8, "mean_absolute_difference_in_changes_between_members_as_percent_of_their_mean_size": 25.8}, "LC-ωPBE-D3(BJ) against ωB97M-V": {"on_each_member's_sign": {"agree": 7, "disagree": 0}, "on_each_pair's_order": {"agree": 17, "disagree": 0, "too_close_to_tell": 4}, "mean_difference": -0.571, "mean_absolute_difference_as_percent_of_the_mean_size": 2.2, "mean_absolute_difference_in_changes_between_members_as_percent_of_their_mean_size": 11.1}, "ωB97M-V in C-PCM against ωB97M-V": {"on_each_member's_sign": {"agree": 7, "disagree": 0}, "on_each_pair's_order": {"agree": 14, "disagree": 2, "too_close_to_tell": 5}, "mean_difference": 11.2, "mean_absolute_difference_as_percent_of_the_mean_size": 23.6, "mean_absolute_difference_in_changes_between_members_as_percent_of_their_mean_size": 59.7}}}, {"quantity": "the path's highest free energy above the separate reactants at 25 °C, in kJ/mol", "methods_and_checks": ["Each cluster is a free molecule, whose name gives the bond that breaks after a dash, or as atoms 1 and 2 of its SMILES, and one step's rate isn't a film's etch rate. The functionals' values are def2-TZVPD single points by PySCF 2.15.1, in SMD water unless another continuum is named, on B3LYP-D4's structures, which a learned potential proposed, and with B3LYP-D4's vibrations. Any CCSD(T) is Psi4 1.11's DLPNO, with MP2's correction to the basis limit and ωB97M-V's solvation. The separate reactants are the cluster alone, and the etchant with its waters, each at 1 mol/L but for water, which is pure. Every method's barrier is along the path whose top is the lowest found by ωB97M-V, though it may start from a minimum beside that path, and every method's highest free energy is on that same path, which needn't be the lowest by the other methods. These calculations missed their check against measurements. ωB97M-V's barriers are 13 kJ/mol (17%) off on average for molecules in water, and order 49 of 53 clearly different pairs rightly, but its differences are about as far off as the measured ones are large. Against films' etch rates it's 27 kJ/mol (30%) off for Si, Ge and their compounds, and 44 (54%) too low for metals' oxides. It orders only 24 of 35 clear pairs of films rightly, and wrongly makes nitride faster than silica in dilute HF, and Ge slower than Si in H₂O₂.", "A metal starts with at most four neighbours here, fewer than it has in many solids, and so may react far more easily than its film. Its levels include its uptake of water, which is taken to be fast, so they aren't like for like with a nonmetal's. It can take up only the case's own few waters, which it shares with any second metal, so it may still have too few.", {"for": ["OH⁻", "H₃O⁺ (hydrolysis)", "F⁻", "HF₂⁻"], "about": "The continuum alone hydrates a small ion too weakly, so with few waters the separate reactants lie too high, by tens of kJ/mol where there are none, and the levels above them are too low. The barrier can still be much higher, with so little water to carry a proton or hydrate the group that leaves."}, {"for": ["OH⁻", "H₃O⁺ (hydrolysis)"], "about": "Water's own path also runs in such a bath, so a barrier above water's doesn't mean that this etchant slows the step."}], "members": [{"member": "water", "ωB97M-V": -2.4, "PBE0-D3(BJ)": 0.5, "r²SCAN-D4": -11.8, "LC-ωPBE-D3(BJ)": 1.5, "ωB97M-V in C-PCM": -0.6}, {"member": "OH⁻", "ωB97M-V": -91.3, "PBE0-D3(BJ)": -84.7, "r²SCAN-D4": -98.3, "LC-ωPBE-D3(BJ)": -85.0, "ωB97M-V in C-PCM": -123.8}, {"member": "H₃O⁺ (hydrolysis)", "ωB97M-V": -14.0, "PBE0-D3(BJ)": -8.1, "r²SCAN-D4": -12.8, "LC-ωPBE-D3(BJ)": -10.0, "ωB97M-V in C-PCM": -4.3}, {"member": "HF", "ωB97M-V": -1.8, "PBE0-D3(BJ)": 4.0, "r²SCAN-D4": -9.0, "LC-ωPBE-D3(BJ)": 2.8, "ωB97M-V in C-PCM": -4.9}, {"member": "F⁻", "ωB97M-V": -44.9, "PBE0-D3(BJ)": -39.5, "r²SCAN-D4": -57.1, "LC-ωPBE-D3(BJ)": -36.0, "ωB97M-V in C-PCM": -60.9}, {"member": "HF₂⁻", "ωB97M-V": -16.8, "PBE0-D3(BJ)": -12.8, "r²SCAN-D4": -30.5, "LC-ωPBE-D3(BJ)": -12.6, "ωB97M-V in C-PCM": -30.9}, {"member": "H₃PO₄", "ωB97M-V": -23.5, "PBE0-D3(BJ)": -27.0, "r²SCAN-D4": -35.4, "LC-ωPBE-D3(BJ)": -24.7, "ωB97M-V in C-PCM": -13.8}], "agreement": {"margin": 4.0, "all methods": {"on_each_member's_sign": {"agree": 5, "disagree": 0, "too_close_to_tell": 2}, "on_each_pair's_order": {"agree": 16, "disagree": 1, "too_close_to_tell": 4}}, "PBE0-D3(BJ) against ωB97M-V": {"on_each_member's_sign": {"agree": 5, "disagree": 0, "too_close_to_tell": 2}, "on_each_pair's_order": {"agree": 19, "disagree": 0, "too_close_to_tell": 2}, "mean_difference": 3.87, "mean_absolute_difference_as_percent_of_the_mean_size": 17.5, "mean_absolute_difference_in_changes_between_members_as_percent_of_their_mean_size": 10.5}, "r²SCAN-D4 against ωB97M-V": {"on_each_member's_sign": {"agree": 5, "disagree": 0, "too_close_to_tell": 2}, "on_each_pair's_order": {"agree": 17, "disagree": 0, "too_close_to_tell": 4}, "mean_difference": -8.6, "mean_absolute_difference_as_percent_of_the_mean_size": 32.2, "mean_absolute_difference_in_changes_between_members_as_percent_of_their_mean_size": 16.5}, "LC-ωPBE-D3(BJ) against ωB97M-V": {"on_each_member's_sign": {"agree": 5, "disagree": 0, "too_close_to_tell": 2}, "on_each_pair's_order": {"agree": 19, "disagree": 0, "too_close_to_tell": 2}, "mean_difference": 4.39, "mean_absolute_difference_as_percent_of_the_mean_size": 17.0, "mean_absolute_difference_in_changes_between_members_as_percent_of_their_mean_size": 9.8}, "ωB97M-V in C-PCM against ωB97M-V": {"on_each_member's_sign": {"agree": 5, "disagree": 0, "too_close_to_tell": 2}, "on_each_pair's_order": {"agree": 16, "disagree": 1, "too_close_to_tell": 4}, "mean_difference": -6.36, "mean_absolute_difference_as_percent_of_the_mean_size": 44.6, "mean_absolute_difference_in_changes_between_members_as_percent_of_their_mean_size": 53.4}}}, {"quantity": "the free energy of the whole reaction with the neutral reagent, between separate molecules with no explicit water at 25 °C, in kJ/mol", "methods_and_checks": ["Each cluster is a free molecule, whose name gives the bond that breaks after a dash, or as atoms 1 and 2 of its SMILES, and one step's rate isn't a film's etch rate. The functionals' values are def2-TZVPD single points by PySCF 2.15.1, in SMD water unless another continuum is named, on B3LYP-D4's structures, which a learned potential proposed, and with B3LYP-D4's vibrations. Any CCSD(T) is Psi4 1.11's DLPNO, with MP2's correction to the basis limit and ωB97M-V's solvation. The separate reactants are the cluster alone, and the etchant with its waters, each at 1 mol/L but for water, which is pure.", "Against eight measured equilibria, ωB97M-V's net reactions are 28 kJ/mol (109%) too favourable for the four in which HF replaces a borate's OH, and 6 (47%) off on average for the rest.", {"for": ["HF"], "about": "Against the NBS tables (Wagman et al., J. Phys. Chem. Ref. Data 11, Suppl. 2, 1982), ωB97M-V in SMD hydrates a lone HF 14 kJ/mol (43%) too weakly, and a water 4 kJ/mol (16%) too strongly, which by itself makes the side with HF too high."}], "members": [{"member": "water", "ωB97M-V": -12.3, "PBE0-D3(BJ)": -11.3, "r²SCAN-D4": -11.2, "LC-ωPBE-D3(BJ)": -11.4, "CCSD(T)": -8.0, "ωB97M-V in C-PCM": -9.2}, {"member": "HF", "ωB97M-V": -36.4, "PBE0-D3(BJ)": -34.4, "r²SCAN-D4": -37.4, "LC-ωPBE-D3(BJ)": -36.9, "CCSD(T)": -28.8, "ωB97M-V in C-PCM": -29.8}, {"member": "H₃PO₄", "ωB97M-V": -15.8, "PBE0-D3(BJ)": -16.9, "r²SCAN-D4": -14.6, "LC-ωPBE-D3(BJ)": -17.3, "CCSD(T)": -12.1, "ωB97M-V in C-PCM": -7.7}], "agreement": {"margin": 4.0, "all methods": {"on_each_member's_sign": {"agree": 3, "disagree": 0}, "on_each_pair's_order": {"agree": 2, "disagree": 0, "too_close_to_tell": 1}}, "PBE0-D3(BJ) against ωB97M-V": {"on_each_member's_sign": {"agree": 3, "disagree": 0}, "on_each_pair's_order": {"agree": 2, "disagree": 0, "too_close_to_tell": 1}, "mean_difference": 0.633, "mean_absolute_difference_as_percent_of_the_mean_size": 6.4, "mean_absolute_difference_in_changes_between_members_as_percent_of_their_mean_size": 12.9}, "r²SCAN-D4 against ωB97M-V": {"on_each_member's_sign": {"agree": 3, "disagree": 0}, "on_each_pair's_order": {"agree": 2, "disagree": 0, "too_close_to_tell": 1}, "mean_difference": 0.433, "mean_absolute_difference_as_percent_of_the_mean_size": 5.1, "mean_absolute_difference_in_changes_between_members_as_percent_of_their_mean_size": 9.1}, "LC-ωPBE-D3(BJ) against ωB97M-V": {"on_each_member's_sign": {"agree": 3, "disagree": 0}, "on_each_pair's_order": {"agree": 2, "disagree": 0, "too_close_to_tell": 1}, "mean_difference": -0.367, "mean_absolute_difference_as_percent_of_the_mean_size": 4.5, "mean_absolute_difference_in_changes_between_members_as_percent_of_their_mean_size": 10.0}, "CCSD(T) against ωB97M-V": {"on_each_member's_sign": {"agree": 3, "disagree": 0}, "on_each_pair's_order": {"agree": 2, "disagree": 0, "too_close_to_tell": 1}, "mean_difference": 5.2, "mean_absolute_difference_as_percent_of_the_mean_size": 24.2, "mean_absolute_difference_in_changes_between_members_as_percent_of_their_mean_size": 16.2}, "ωB97M-V in C-PCM against ωB97M-V": {"on_each_member's_sign": {"agree": 3, "disagree": 0}, "on_each_pair's_order": {"agree": 2, "disagree": 0, "too_close_to_tell": 1}, "mean_difference": 5.93, "mean_absolute_difference_as_percent_of_the_mean_size": 27.6, "mean_absolute_difference_in_changes_between_members_as_percent_of_their_mean_size": 20.7}}}]}